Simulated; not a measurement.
{"formula": "K2PbCeS4", "space_group": "P2/m", "property": "orbital make-up of the electronic states", "method": {"name": "r²SCAN+rVV10, with Löwdin's projections of the states", "program": "our DFT code", "known_error": "In our tests on 61 crystals, our DFT code and VASP agreed within 0.05 eV on a centre and 1 point on a share nine times in ten, but another choice of orbitals often changes a share by 10 to 60% of itself, and typically moves a centre by 0.1 eV, or by 0.3 for an early metal's d and 0.7 for a metal's p."}, "notes": ["Our DFT code projects the states on free atoms' orbitals, made orthogonal by Löwdin's method, and our own script averages over energy, so counts and shares are approximate.", "A shell's centre is the mean energy of the middle 80% of its filled states, over all its element's atoms, and its marks are the means around their 10% and 90% points. Its count includes its share of the bonds, so a formally empty shell has one too.", "Energies are from the valence-band top, and states are counted down to −12 eV, or −17 for K 3p, Pb 6s, Pb 6p, Ce 5d and S 3p. A shell may have gaps between its marks, so its centre is a mean and needn't be a level. Weight in a distant band can pull a mark far out, and the centre too.", "The shares of the highest filled and the lowest empty state are means over any states that are degenerate with them. Those within 0.3 eV can differ, since a flatter band nearby can outweigh that state.", "The rest of the states lies in shells that aren't named, such as most elements' outer s, or in no orbital, as between the atoms. Most metals' empty p shells aren't projected on, so their neighbours' counts and shares take in part of that weight.", "The d shell of Ce is wide enough to take in part of the neighbours' states, so its weight in the filled states can be too high.", "These states are calculated without spin–orbit coupling, which would split Ce 4f and Pb 6p.", "The remaining notes are on the crystal's structure and ground state.", "r²SCAN leaves the 4f electron of trivalent Ce at the Fermi level, which can make an insulator a metal. A partly filled 4f shell has several states in r²SCAN, and a calculation can end in one that is up to 0.1 eV per atom above the lowest.", "Without spin–orbit coupling, the gap in r²SCAN+rVV10 of a compound of Pb, Bi or Po can be far wider than the real one, as it is in PbTe and Bi₂Te₃.", "With spin–orbit coupling a gap in r²SCAN+rVV10 is usually too narrow, so it needn't be nearer the real one than the gap without."], "caution": "The crystal's structure or ground state is in some doubt; see the notes after the results.", "structure": {"cell": {"a": 7.295, "b": 4.18, "c": 7.574, "beta": 108.12}, "sites": [["K", "1a", 0, 0, 0], ["K", "1e", 0.5, 0.5, 0], ["Pb", "1f", 0, 0.5, 0.5], ["Ce", "1g", 0.5, 0, 0.5], ["S", "2m", 0.2623, 0, 0.7106], ["S", "2n", 0.2815, 0.5, 0.2936]], "relaxed_in": "r²SCAN+rVV10", "starting_structure": "a calculated one from the Alexandria database"}, "values": {"filled_shells": {"K 3p": {"electrons_per_atom": 6.0, "centre_eV": -13.32, "lower_mark_eV": -13.7, "upper_mark_eV": -12.8}, "Pb 6s": {"electrons_per_atom": 1.9, "centre_eV": -6.36, "lower_mark_eV": -9.1, "upper_mark_eV": -0.5}, "Pb 6p": {"electrons_per_atom": 1.5, "centre_eV": null, "lower_mark_eV": null, "upper_mark_eV": -1.7}, "Ce 5d": {"electrons_per_atom": 2.1, "centre_eV": null, "lower_mark_eV": null, "upper_mark_eV": -1.2}, "Ce 4f": {"electrons_per_atom": 1.0, "centre_eV": -1.2, "lower_mark_eV": -2.1, "upper_mark_eV": -0.3}, "S 3p": {"electrons_per_atom": 4.8, "centre_eV": -1.88, "lower_mark_eV": -3.1, "upper_mark_eV": -0.9}}, "shares_within_0.3_eV_of_the_valence_band_top_percent": {"S 3p": 62, "Pb 6s": 17, "Ce 4f": 14, "Ce 5d": 5, "the rest": 2}, "shares_within_0.3_eV_of_the_conduction_band_bottom_percent": {"Ce 4f": 97, "S 3p": 2, "Ce 5d": 1, "the rest": 1}, "shares_of_the_highest_filled_state_percent": {"S 3p": 58, "Ce 4f": 23, "Pb 6s": 16, "the rest": 2}, "shares_of_the_lowest_empty_state_percent": {"Ce 4f": 99, "the rest": 1}}, "ground_state": {"method": "r²SCAN+rVV10", "program": "our DFT code", "energy_above_hull_meV_per_atom": 0, "magnetic_order": "none"}, "notes_on_the_results": {"notes": ["Part of Pb 6p lies far down, among the s bands, which pull its lower mark down to −11.6 eV, and can pull its centre too, which comes out at −3.74 eV, so neither is given as a value.", "Part of Ce 5d lies far down, among the s bands, which pull its lower mark down to −11.7 eV, and can pull its centre too, which comes out at −3.61 eV, so neither is given as a value.", "The highest energy at which K 3p holds most of the states is −12.87 eV, and the next band begins 0.35 eV above that.", "The remaining notes are on the crystal's structure and ground state.", "Its Ce comes out tetravalent, with no moment, which is doubtful in a compound without N, O, F or Cl: in our tests Ce was trivalent in all 30 such compounds that had a gap and a measured structure, though most of their formulas ask for that. So the real crystal, if it exists, may have moments on Ce, and then a narrower gap or none, whatever the method's usual error."]}, "run_times": {"this_property": ["Our DFT code, r²SCAN+rVV10 single point with density of states (8 atoms, 140 k-points, 832-point k-mesh for the density of states): 17 s on 16 vCPUs (AMD EPYC)."]}}